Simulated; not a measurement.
{"formula": "Hf3Pd2CuAl3", "space_group": "P-62m", "property": "plasma frequency and Fermi velocity", "method": {"name": "r²SCAN", "program": "The DFT code and BoltzTraP2 26.3.1", "known_error": "In our tests on 28 metals, its plasma frequencies missed the measured ones by 13% in the median and were mostly too high, most of all in the magnets Fe and FeSn, at 1.7 and 2.6 times the measured."}, "notes": ["BoltzTraP2 interpolated the bands from 140 irreducible k-points. The sums over the Fermi surface are at 300 K, without spin–orbit coupling. The plasma frequency is Drude's, unscreened. All electrons are taken to have one mean free path λ, which isn't calculated. Correlations that make electrons heavier are left out."], "values": {"plasma_frequency_eV": 2.93, "rms_fermi_velocity_1e5_m_per_s": 3.73, "resistivity_times_mean_free_path_1e-16_ohm_m2": 22.5, "lowest_plasma_frequency_eV": 1.99, "highest_plasma_frequency_eV": 4.21, "resistivity_times_mean_free_path_along_best_axis_1e-16_ohm_m2": 11.8, "resistivity_times_mean_free_path_along_worst_axis_1e-16_ohm_m2": 41.2}, "structure": {"cell": {"a": 7.06, "c": 3.526}, "sites": [["Hf", "3f", 0.3984, 0, 0], ["Pd", "2d", "1/3", "2/3", 0.5], ["Cu", "1a", 0, 0, 0], ["Al", "3g", 0.7514, 0, 0.5]], "relaxed_in": "r²SCAN", "starting_structure": "a calculated one from the Alexandria database"}, "ground_state": {"method": "r²SCAN", "program": "dft", "energy_above_hull_meV_per_atom": 36, "magnetic_order": "none"}, "notes_on_the_results": {"notes": ["The plasma frequency is 1.99 eV in the ab plane and 4.21 along c, with a root mean square of 2.93. On their own k-mesh, these sums have 0.40 states per eV and atom at the Fermi level.", "The resistivity times λ is 41.2 × 10⁻¹⁶ Ω m² in the ab plane and 11.8 along c, with a harmonic mean of 22.5."]}, "run_times": {"this_property": ["r²SCAN single point with band energies (9 atoms, 396 k-points, bands at 56 k-points): 25 s on 4 vCPUs (AMD EPYC).", "r²SCAN single point with band energies, 2 runs (9 atoms, 396 k-points): 13 s (bands at 140 k-points) and 22 s (bands at 320 k-points) on 16 vCPUs (AMD EPYC).", "BoltzTraP2, band interpolation and Boltzmann transport, 2 runs (9 atoms, 7 bands): 4 s (56 irreducible k-points) and 4 s (140 irreducible k-points) on 4 vCPUs (AMD EPYC).", "Together these used 12 vCPU-minutes."]}}